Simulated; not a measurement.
{"formula": "CaIr2Ga2", "space_group": "P4/nmm", "property": "optical response and colour of a metal", "method": {"name": "r²SCAN", "program": "dft", "known_error": "In our tests on 21 metals, its reflectance near 633 nm missed the measured one by 4 percentage points in the median, but by 19 to 28 in copper, TiN and AuAl₂, and in an earlier test by 38 in VN."}, "notes": ["The spectrum is that of independent particles, without local fields or spin–orbit coupling. The free electrons' damping isn't calculated, but taken as 0.1 eV. The transitions between bands are smeared by 0.1 eV, and their lifetimes, which would smooth peaks and dips, are left out.", "A reflectance is a flat surface's at normal incidence, and the colour is that of its mirror reflection in daylight. They and ε are means over polarisations. The film is free-standing and has that mean ε, and the sunlight is AM1.5G. The sphere is far smaller than the wavelength, and a value for a range is a mean over photon energy.", "The lowest plasmon is taken as the first energy at which ε₁ rises through zero with an ε₂ under 2, or under 5 if that zero is sharp. The strongest peak of energy loss can lie far higher. Over 8 eV ε₁ often grazes zero, so the plasmon can be many eV wide, and another zero could have counted. Its energy hasn't been tested against measurement."], "values": {"unscreened_plasma_energy_of_free_electrons_eV": 3.86, "least_unscreened_plasma_energy_over_polarisations_eV": 2.49, "polarisation_of_plasmon_and_onset": "across c", "lowest_plasmon_eV": 13.76, "interband_onset_eV": null, "reflectance_percent": {"450 nm": 58, "550 nm": 59, "633 nm": 58, "650 nm": 58}, "permittivity_at_633_nm": {"ε1": -2.9, "ε2": 23}, "interband_ε2": {"0.5 eV": 59, "0.75 eV": 43, "1 eV": 36, "1.25 eV": 29, "1.5 eV": 27, "2 eV": 22, "3 eV": 11, "5 eV": 4.9}, "plasmonic_quality_−ε1/ε2_at_633_nm": 0.13, "colour_CIELAB": {"L*": 81, "a*": -1, "b*": 1, "C*": 2}, "sunlight_absorbed_by_an_opaque_piece_percent": 39, "daylight_through_a_10_nm_film_percent": 21, "width_of_hyperbolic_range_eV": 0.0, "absorption_of_a_small_sphere_in_water_um2_per_um3": {"400 to 700 nm": 16, "700 to 1350 nm": 5.1}, "mean_interband_ε2_from_800_to_2500_nm": 37}, "structure": {"origin_choice": 2, "cell": {"a": 4.237, "c": 10.121}, "sites": [["Ca", "2c", 0.25, 0.25, 0.2383], ["Ir", "2a", 0.75, 0.25, 0], ["Ir", "2c", 0.25, 0.25, 0.6289], ["Ga", "2b", 0.75, 0.25, 0.5], ["Ga", "2c", 0.25, 0.25, 0.8727]], "relaxed_in": "r²SCAN", "starting_structure": "a calculated one from the Open Quantum Materials Database"}, "ground_state": {"method": "r²SCAN", "program": "dft", "energy_above_hull_meV_per_atom": 0, "magnetic_order": "none"}, "notes_on_the_results": {"notes": ["The free electrons' plasma energy is 3.86 eV (4.4 across c and 2.5 along c). The plasmon is given for light polarised across c, where the crystal conducts best. That polarisation's ε₁ first rises through zero at 1.45 eV, but with an ε₂ of 24 that is too damped to count as a plasmon. The lowest zero that is sharp, or has little loss, is the plasmon at 13.76 eV. By axis, the lowest plasmons are: none under 8 eV (a zero at 1.45 eV is too damped) across c and 7.56 eV (a zero at 0.28 eV is too damped) along c.", "For light polarised across c, the ε₂ of the transitions between bands is already over 1 at 0.3 eV, the lowest energy that is looked at, so no onset is given. A clear window, in which it stays under 1 just above the plasmon, is looked for only where the plasmon lies under 5 eV.", "At 633 nm, depending on the polarisation, it reflects 56% across c and 63% along c, a contrast of 6 points by the unrounded values.", "The absorption of a small sphere of it in water has no strong, clear peak between 0.5 and 5 eV, but rises to 83 μm² per μm³ by 5 eV. The sphere's plasmon needs ε₁ near −3.5 and a small ε₂.", "From 0.3 eV, the lowest energy that is looked at, to 1.19 eV, ε₁ is negative for one polarisation and positive for another, and that is the widest of several such stretches. But to count as hyperbolic it has to be larger in size than ε₂ in both, and no such range is 0.05 eV wide. Within that stretch it comes nearest at 0.88 eV, where ε is −18 + 40i across c and 20 + 45i along c."]}, "run_times": {"this_property": ["r²SCAN single point with independent-particle optics (10 atoms, 300 k-points, 75-point k-mesh for the optics, 156 bands, k·p interpolation between the k-points): 76 s on 4 vCPUs (AMD EPYC)."]}}